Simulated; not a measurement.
{"formula": "TiGeO3", "space_group": "R-3", "property": "relaxed structure and formation energy", "method": {"name": "r²SCAN+U+rVV10 (U = 1.4 eV on Ti)", "program": "dft", "known_error": "On oxides and halides with a U in our tests, it missed measured formation enthalpies by 0.03 eV per atom and volumes by 2% on average. Its competing phases and elements may have used any of our builds. Put on one zero, their energies agreed within 0.13 meV per atom in nine of ten, but about one magnetic run in fifty ended in another state."}, "notes": ["A learned potential took the relaxation's first steps, and DFT finished it. No distortion of lower symmetry was looked for, except any that an order of spins or orbitals brings, so the crystal may be unstable against one.", "The hull is built from a list of measured and predicted phases of these elements, in the same method. Most of those were relaxed by a learned potential and then loosely by DFT, which in a few left the potential's cell as it was.", "The energies of the metals with a U, and of O₂, F₂ and Cl₂, each have a shift that is fitted to measured formation enthalpies.", "The formation energy is relative to Ti's fitted energy, diamond Ge and O₂'s fitted energy.", "In our tests on oxides, the gap in r²SCAN with a U missed measured ones by 0.5 eV on average, and was about as often too wide as too narrow."], "structure": {"cell": {"a": 4.975, "c": 19.351}, "sites": [["Ti", "6c", 0, 0, 0.1708], ["Ge", "6c", 0, 0, 0.3949], ["O", "18f", 0.0019, 0.34, 0.5547]], "relaxed_in": "r²SCAN+U+rVV10 (U = 1.4 eV on Ti)", "before_relaxation": {"source": "a calculated one from the Materials Project", "space_group": "R-3", "cell": {"a": 5.045, "c": 19.366}, "sites": [["Ti", "6c", 0, 0, 0.1625], ["Ge", "6c", 0, 0, 0.3936], ["O", "18f", 0.0004, 0.343, 0.5557]]}}, "values": {"formation_energy_eV_per_atom": -2.447, "energy_above_hull_meV_per_atom": 119, "band_gap_eV": 1.27, "gap_is_direct": false, "least_direct_gap_eV": 1.66, "density_g_per_cm3": 4.05, "volume_Å3_per_atom": 13.83, "magnetic_order": "none", "dimensions_of_bonding": 2, "is_polar": false, "nearest_neighbours_Å": {"Ti–O": 1.92, "Ge–O": 1.95}, "neighbours": {"Ti": "6 O (3 at 1.92 and 3 at 1.99 Å) [TiO₆ octahedron, angles 85 to 96°]", "Ge": "3 O at 1.95 Å [GeO₃ trigonal pyramid]", "O": "2 Ti at 1.92 and 1.99 Å and 1 Ge at 1.95 Å"}, "shortest_distances_of_other_pairs_Å": {"Ti–Ti": 2.88, "Ti–Ge": 3.47, "Ge–Ge": 3.73}, "lowest_mixture_of_other_formulas": [{"formula": "TiO2", "space_group": "Pbcn", "share_of_atoms": 0.6, "formation_energy_eV_per_atom": -3.308, "structure_is_from": "the Materials Project"}, {"formula": "GeO2", "space_group": "P4_2/mnm", "share_of_atoms": 0.3, "formation_energy_eV_per_atom": -1.938, "structure_is_from": "the Materials Project"}, {"formula": "Ge", "share_of_atoms": 0.1}], "energy_above_that_mixture_meV_per_atom": 119}, "notes_on_the_results": {"notes": ["Through its 6 O, Ti shares edges with 3 Ti, and corners with 6 Ge. Through its 3 O, Ge shares corners with 6 Ti.", "The strongest bonds, judged by their lengths, form layers, and the shortest contact between those is Ge–Ge at 3.73 Å.", "The TiO₂ in the mixture lies 5 meV per atom below its usual form, which is in space group P4_2/mnm (COD 9001681).", "Another structure of this formula, one built by analogy with a form of PbTiO₃, in space group I4/m, lies 76 meV per atom above the crystal.", "No moments survive from a start with parallel spins.", "Occupations of the d shells' natural orbitals, out of 1 for each spin, with U = 1.4 eV on Ti: Ti, 0.30 × 2, 0.17, 0.16 × 2 in both spins.", "The band gap is indirect, from Γ to a point near k = (0.5, −0.07, 0.07). The least direct gap lies at Γ. Here k is in the reciprocal axes of the conventional cell."]}, "run_times": {"relaxation_and_ground_state": ["r²SCAN+U+rVV10 single point (10 atoms, 81 k-points, spin-polarised): 16 s on 4 vCPUs (Intel Xeon).", "r²SCAN+U+rVV10 relaxation (10 atoms, 81 k-points, 10 steps): 15 s on 4 vCPUs (Intel Xeon 6975P-C).", "r²SCAN+U+rVV10 relaxation (10 atoms, 320 k-points, 2 steps): 5 s on 16 vCPUs (AMD EPYC).", "r²SCAN+U+rVV10 single point with band energies, 2 runs (10 atoms, 320 k-points): 4 s (bands at 26 k-points) and 8 s (bands at 99 k-points) on 16 vCPUs.", "Together these used 6.6 vCPU-minutes."]}}